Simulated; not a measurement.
{"material": "amorphous Hf₇₄Y₁₅Si₁₁ oxynitride with 20% N", "nominal_atomic_percent": {"Hf": 26.91, "N": 12.73, "O": 50.91, "Si": 4.0, "Y": 5.45}, "how_its_cells_were_made": "The learned potential PET-MAD-S 1.6 cooled 6 melts of about 100 atoms (starting temperature 4200 to 4500 K) at 92 to 99 K/ps, with its pressure corrected to DFT's, to 45% of their starting temperature, and then to 300 K in a few ps. VASP, in r²SCAN+rVV10 without spin, then relaxed each glass's atoms and volume at 0 K. Springs kept the hot anions from pairing. So fast a quench leaves more disorder than a real glass has, and the composition may really crystallise or unmix.", "cell": "Number 5 of 6. One cell's values scatter about the glass's.", "atoms_in_the_cell": {"Hf": 26, "N": 12, "O": 51, "Si": 4, "Y": 6}, "structure": {"method": "A learned potential's quench, last relaxed in r²SCAN+rVV10 by our DFT code.", "cubic_cell_side_angstrom": 10.751, "positions_angstrom": {"Hf": [[7.59, 3.73, 1.4], [2.03, 6.34, 1.01], [0.69, 1.16, 8.67], [7.73, 10.59, 9.31], [9.85, 7.07, 2.12], [3.34, 9.05, 9.73], [5.46, 9.3, 6.66], [7.34, 2.08, 6.3], [5.63, 1.02, 0.67], [2.59, 6.46, 4.64], [0.55, 9.98, 3.04], [10.37, 7.42, 5.22], [3.47, 3.7, 2.28], [10.07, 3.96, 7.53], [1.34, 6.66, 8.03], [9.66, 4.7, 4.5], [10.53, 9.22, 10.34], [10.43, 1.15, 5.54], [4.6, 1.57, 7.98], [6.97, 3.62, 8.99], [4.28, 8.99, 2.38], [5.15, 5.25, 6.95], [2.34, 0.66, 0.78], [2.15, 3.39, 5.72], [10.25, 4.55, 10.74], [2.43, 4.02, 9.41]], "N": [[8.9, 6.61, 3.87], [5.79, 3.15, 7.29], [1.71, 10.21, 9.72], [9.73, 5.66, 6.39], [1.5, 7.62, 6.08], [6.2, 1.42, 9.46], [1.25, 5.61, 10.0], [3.42, 5.06, 5.78], [3.44, 4.77, 0.45], [8.56, 0.42, 6.28], [4.22, 4.82, 8.76], [0.57, 2.41, 6.87]], "O": [[0.36, 3.04, 9.6], [0.01, 7.94, 8.71], [2.78, 1.91, 9.25], [6.32, 8.3, 2.37], [0.46, 10.66, 1.14], [6.07, 4.28, 0.04], [1.26, 0.05, 4.73], [9.1, 8.92, 1.63], [5.58, 7.29, 6.36], [0.28, 5.48, 1.71], [8.5, 5.95, 0.94], [3.17, 2.75, 4.02], [6.25, 5.04, 5.09], [9.49, 9.57, 4.34], [5.46, 4.09, 2.66], [3.98, 9.75, 5.31], [0.6, 7.87, 0.75], [4.15, 7.56, 3.73], [4.11, 10.1, 8.08], [9.01, 3.04, 5.53], [2.61, 10.28, 2.51], [3.26, 1.86, 6.45], [3.95, 2.0, 1.2], [0.37, 10.67, 7.13], [9.7, 0.32, 9.49], [8.97, 8.35, 6.44], [1.46, 2.37, 1.78], [0.63, 7.98, 3.39], [6.86, 9.32, 8.08], [7.87, 4.14, 3.38], [6.97, 10.15, 0.4], [5.75, 0.64, 6.46], [3.3, 7.99, 0.86], [5.39, 6.79, 10.42], [9.55, 5.28, 9.01], [9.74, 3.32, 1.84], [2.68, 5.47, 2.81], [0.44, 3.02, 4.16], [6.27, 2.37, 4.53], [7.17, 1.81, 1.73], [8.44, 2.75, 7.95], [5.42, 10.74, 2.74], [4.19, 10.33, 0.35], [10.06, 1.03, 3.18], [8.58, 8.62, 9.78], [2.97, 7.66, 8.41], [8.47, 3.43, 10.44], [0.74, 5.56, 4.54], [6.96, 9.3, 5.01], [1.48, 4.61, 7.57], [6.92, 5.49, 8.19]], "Si": [[6.38, 3.89, 3.99], [4.79, 5.28, 10.3], [0.06, 2.42, 2.65], [8.46, 9.66, 5.63]], "Y": [[7.14, 7.74, 0.45], [6.51, 7.14, 4.29], [7.69, 10.34, 2.62], [4.39, 1.01, 4.55], [2.18, 9.67, 6.55], [8.57, 7.01, 8.11]]}}, "density": {"method": "The volume that VASP's r²SCAN+rVV10 gave after the learned potential's quench.", "known_error": "It was 4% from the measured density (root mean square) in 45 oxide glasses and dense films.", "g_per_cm3": 8.38}, "thermal_conductivity": {"method": "Calculated by the harmonic theory of Allen and Feldman, in r²SCAN+rVV10 without spin, by our plane-wave PAW DFT code. That relaxed the cell's atoms again at its volume, to 0.003 eV/Å, and found its force constants by perturbation theory, at 500 eV and Γ. They were interpolated to 4×4×4 wavevectors, with the long-ranged forces of the Born charges. A mode's diffusivity sums its couplings to the others by the heat flux, and we gave that sum's delta function a Gaussian's standard deviation of 1.1 meV, which is four spacings of the lower half of the modes. The modes have Bose–Einstein statistics, and the structure is frozen at every temperature. Anharmonicity, the long free paths of sound waves, any electrons' heat and a film's interfaces are left out.", "known_error": "It usually reads low, and it failed its check on films. For about 55 bulk oxide glasses at room temperature, it gave a median 0.8 of the measured value, and 0.65 to 1.1 for eight in ten. About a quarter of those were measured as diffusivities, which we multiplied by our own heat capacities. For 19 oxide and nitride films the median was 0.8 too, but that range was 0.5 to 1.6, and it predicted the changes between one laboratory's films no better than assuming none. In–Zn and In–Ga–Zn oxides read 0.45 to 0.75, and no oxide of Hf or Zr could be checked. Other temperatures are nearly unchecked, and the cold values can be much lower still, as Si₃N₄'s was at 100 K.", "at_300_k_w_per_m_k": 0.825, "along_x_y_and_z_at_300_k_w_per_m_k": [0.832, 0.804, 0.838], "by_temperature_w_per_m_k": {"100 K": 0.432, "150 K": 0.58, "200 K": 0.689, "250 K": 0.768, "300 K": 0.825, "400 K": 0.895, "500 K": 0.934, "600 K": 0.958}}, "dielectric_response": {"method": "Perturbation theory in r²SCAN+rVV10 by our DFT code, on a shifted 2×2×2 mesh, with the ions' part from the harmonic modes at Γ. One soft mode can dominate that part in a cell.", "known_error": "These weren't themselves checked against measurements. In 356 oxide cells both constants were a median 2% above those of a method in VASP, whose static constant erred by about 25% against measured oxides. That one was 1.6 to 1.8 times too high for five of nine films with much La or Zr, and only 0.4 to 0.6 of the four highest measured constants, those of Nb₂O₅, SrTa₂O₆, LaLuO₃ and a bismuth borate.", "electronic_dielectric_constant": 4.7, "static_dielectric_constant": 22.7, "mean_born_charges_e": {"Hf": 4.87, "N": -3.07, "O": -2.5, "Si": 3.48, "Y": 3.98}}, "run_times": ["r²SCAN+rVV10 relaxation, perturbation theory with a field and Allen–Feldman sums in our DFT code (99 atoms): 808 s on 16 vCPUs (AMD EPYC)."]}